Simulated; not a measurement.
{"material": "A free film of monoclinic (P2₁/c) ZrO2 with (-111) faces, 3 layers of cations thick, at its crystal's own lattice, with 4 × (O replaced by 2 F) on each face of the cell", "series": ["A free film of monoclinic (P2₁/c) ZrO2 with (-111) faces, 3 layers of cations thick, at its crystal's own lattice, with both faces ended alike. What changes is the ending.", "A free film of monoclinic (P2₁/c) ZrO2 with (-111) faces, at its crystal's own lattice, with 4 × (O replaced by 2 F) on each face of the cell. What changes is the thickness.", "A free film of a compound in the phase monoclinic (P2₁/c) with (-111) faces, 3 layers of cations thick, at its crystal's own lattice, with 4 × (O replaced by 2 F) on each face of the cell. What changes is the compound.", "A free film of ZrO2 with faces that come from the fluorite cube's {111}, 3 layers of cations thick, at its crystal's own lattice, with 4 × (O replaced by 2 F) on each face of the cell. What changes is the phase and its face."], "method": "Plane-wave PAW DFT in VASP 6.6.1, with static nuclei and a 600 eV cutoff, on a neutral periodic film of Zr12O16F16 with 14 Å of vacuum and a dipole correction. It was cut from the crystal's r²SCAN+rVV10 structure (indexed on a cell of 5.130, 5.234 and 5.291 Å at 90.0°, 99.1° and 90.0°), with a face of 6.760 × 7.328 Å at 63.6°. Energies are on a 1×2 k-mesh that is shifted off Γ. Levels are on a 2×2 one with Γ, which can miss a band's edge, and so are HSE06's energies, as differences from r²SCAN+rVV10's. One-shot HSE06 is HSE06's energy and levels on r²SCAN+rVV10's orbitals, without self-consistency. There is no vibrational energy, substrate or electrode. The learned potential PET-MAD, with an electrostatic term of ours, relaxed 977 arrangements of a face on 1 cut of the crystal, with the inside held, and then 48 whole films. It also relaxed 21 starts made from the forms that like films take at another thickness or strain, in a smaller cell or in a like compound. This film comes from such a start. With steps from PET-MAD, r²SCAN+rVV10 relaxed 4 structures, and this is the lowest that keeps the phase. The others ended +0.18, +0.95 and +1.15 eV from it. No larger cell was searched, and no other phase unless this film or a like one fell into it. Every atom was free, with no symmetry. The other functionals' values are single points on that structure and on its crystal's. By our own marks, a film keeps its phase if at most a twentieth of its middle layers' bonds break, as few are new, and as vectors they lie within 0.42 Å of the crystal's on average. A bond that moves by over 1.2 Å counts as broken.", "known_errors": ["We have no measured energy for this sort of ending.", "The crystals' ionisation energies in HSE06, one-shot or self-consistent, against 9 from photoemission on oxides and GaN: 7% off on average (our mark is 10%), and 3 are too large in size; the changes between them are 71% off (mark 50%), and 24 of 27 go the right way. This missed our marks.", "A search with twice the effort, from another seed, found a lower form, by over 0.02 J/m², in 3 of 34 films with an ending or moved ions that keep their phase. The largest gain was 0.09 J/m², or 8% of their mean surface energy.", "The records give the forms so found, but a film with no such start may have missed as much.", "In PBEsol, Quantum ESPRESSO's energies for each area differ from VASP's by 1.1% on average, in 82 of our bare films.", "On average over the 319 of our bare ZrO2 films that had both, one-shot HSE06 differs from self-consistent HSE06 by 0.2% in the energy for each area, +0.05 eV (+0.6%) in the ionisation energy and +0.12 eV (+2.4%) in the gap."], "thickness_at_the_crystal's_density_nm": 0.95, "r²SCAN+rVV10_phase": "Of the 50 bonds that its middle has as cut, it has broken 0, and it has made 0 new. As vectors they lie 0.20 Å from the crystal's. The coordination there is 6.8. So it keeps its phase.", "energies": {"about": "The film's energy over that of its crystal and the gases, for the area of its two faces, so it's their mean. The cell takes up 16 HF and gives off 8 H2O, as free molecules at 0 K.", "surface_energy_J_per_m2": {"r²SCAN+rVV10": -1.205, "r²SCAN": -1.304, "PBEsol": -1.049, "LDA": -1.289, "one-shot HSE06": -1.063, "HSE06": -1.072}, "the_compound's_usual_phase": "monoclinic (P2₁/c)", "the_film's_energy_over_that_phase's_crystal_and_the_gases_meV_per_cation": {"r²SCAN+rVV10": -556.3, "r²SCAN": -602.0, "PBEsol": -484.4, "LDA": -595.2, "one-shot HSE06": -490.9, "HSE06": -494.9}, "coverage": "9.01 × (O replaced by 2 F) per nm²", "energy_of_the_change_from_the_bare_film_eV": {"for": "each (O replaced by 2 F)", "r²SCAN+rVV10": -1.776, "r²SCAN": -1.694, "PBEsol": -1.477, "LDA": -1.79, "one-shot HSE06": -1.461, "HSE06": -1.466, "methods_agree_on_the_sign": "yes"}}, "r²SCAN+rVV10_stress": {"about": "The film's stress beyond its crystal's, as the mean of its two faces. It's positive where a face would shrink, and x is along the cell's first axis.", "surface_stress_N_per_m": {"xx": -0.28, "yy": -1.26, "xy": -0.64}}, "levels_eV": {"the_top's_vacuum_over_the_bottom's": {"r²SCAN+rVV10": 0.0, "r²SCAN": 0.0, "PBEsol": 0.0, "LDA": 0.0, "HSE06": 0.0}, "about_the_edges": "Against the vacuum beside each face. The film's own edges are its last filled and first empty levels, wherever in the film they lie. The crystal's edges are those of the bulk, placed by the mean potential at the middle layers' cations, so they leave out surface states and confinement.", "the_film's_own_edges": {"r²SCAN+rVV10": {"top": {"ionisation_energy": 9.75, "electron_affinity": 4.91}, "bottom": {"ionisation_energy": 9.75, "electron_affinity": 4.91}, "gap": 4.84}, "one-shot HSE06": {"top": {"ionisation_energy": 10.51, "electron_affinity": 4.43}, "bottom": {"ionisation_energy": 10.51, "electron_affinity": 4.43}, "gap": 6.08}, "HSE06": {"top": {"ionisation_energy": 10.64, "electron_affinity": 4.66}, "bottom": {"ionisation_energy": 10.64, "electron_affinity": 4.66}, "gap": 5.99}}, "the_crystal's_edges": {"r²SCAN+rVV10": {"top": {"ionisation_energy": 9.5, "electron_affinity": 5.36}, "bottom": {"ionisation_energy": 9.51, "electron_affinity": 5.36}, "gap": 4.15}, "one-shot HSE06": {"top": {"ionisation_energy": 10.23, "electron_affinity": 4.92}, "bottom": {"ionisation_energy": 10.23, "electron_affinity": 4.92}, "gap": 5.31}, "HSE06": {"top": {"ionisation_energy": 10.37, "electron_affinity": 5.15}, "bottom": {"ionisation_energy": 10.37, "electron_affinity": 5.15}, "gap": 5.22}}, "change_in_the_crystal's_ionisation_energy_from_the_bare_film_as_the_faces'_mean": {"r²SCAN+rVV10": 2.36, "one-shot HSE06": 2.35, "HSE06": 2.52, "methods_agree_on_the_sign": "yes"}}, "r²SCAN+rVV10_structure": {"about": "Coordinations are Hoppe's effective ones, with their weighted bond lengths. An anion's charge is Bader's, with its hydrogens'. A face's anions are those down to 1.2 Å under its outer layer of cations.", "space_group_within_0.05_A": "P-1", "its_cut_leaves_two_like_faces": true, "the_crystal": {"coordination": 6.7, "bond_A": 2.143, "bader_charge_e": 2.68, "anions": ["4 O on 3 cations at 2.10 Å, -1.31 e", "4 O on 4 cations at 2.21 Å, -1.36 e"]}, "layers_of_cations_from_the_top": {"coordination": [6.6, 6.8, 6.6], "bond_A": [2.115, 2.14, 2.115], "bader_charge_e": [2.75, 2.69, 2.75]}, "spacings_between_them_A": [3.318, 3.318], "their_changes_from_the_crystal's_percent": [5.0, 5.0], "each_face's_anions_and_any_foreign_ones_inside": {"top": ["2 F on 1 cation at 1.89 Å, -0.65 e", "3 F on 2 cations at 2.16 Å, -0.75 e", "2 F on 3 cations at 2.28 Å, -0.77 e", "2 O on 3 cations at 2.07 Å, -1.26 e", "2 O on 4 cations at 2.21 Å, -1.33 e"], "bottom": ["2 F on 1 cation at 1.89 Å, -0.65 e", "3 F on 2 cations at 2.16 Å, -0.75 e", "2 F on 3 cations at 2.28 Å, -0.77 e", "2 O on 3 cations at 2.07 Å, -1.26 e", "2 O on 4 cations at 2.21 Å, -1.33 e"], "inside": ["2 F on 3 cations at 2.31 Å, -0.81 e"]}, "cell_A": [[6.76, 0.0, 0.0], [3.255, 6.566, 0.0], [0.0, 0.0, 25.4]], "fractional_positions": {"F": "0.0951 0.9528 0.7249; 0.2328 0.3297 0.6928; 0.8085 0.4539 0.6808; 0.9080 0.7456 0.6774; 0.4232 0.9225 0.6680; 0.0370 0.2132 0.6146; 0.7189 0.6327 0.5993; 0.3302 0.9005 0.5767; 0.9978 0.7244 0.4233; 0.6092 0.9924 0.4007; 0.2910 0.4118 0.3853; 0.9046 0.7025 0.3320; 0.4200 0.8794 0.3227; 0.5196 0.1709 0.3192; 0.0953 0.2952 0.3073; 0.2327 0.6724 0.2751", "O": "0.7556 0.1108 0.6519; 0.3121 0.6092 0.6432; 0.4011 0.2677 0.5966; 0.9588 0.8078 0.5876; 0.6903 0.3421 0.5487; 0.0636 0.4539 0.5351; 0.6099 0.9763 0.5278; 0.2996 0.6247 0.5043; 0.0282 0.0004 0.4957; 0.7179 0.6489 0.4722; 0.2643 0.1712 0.4649; 0.6375 0.2831 0.4514; 0.3691 0.8173 0.4124; 0.9268 0.3574 0.4035; 0.0158 0.0159 0.3568; 0.5722 0.5144 0.3481", "Zr": "0.1072 0.9188 0.6518; 0.0839 0.4812 0.6322; 0.6220 0.4001 0.6262; 0.6192 0.9575 0.6124; 0.4159 0.3158 0.5125; 0.9470 0.7621 0.5081; 0.3808 0.8630 0.4920; 0.9119 0.3094 0.4875; 0.7087 0.6677 0.3876; 0.7058 0.2251 0.3738; 0.2442 0.1438 0.3679; 0.2206 0.7063 0.3482"}}, "run_times": ["a crystal's r²SCAN+rVV10 relaxation in VASP, with steps from PET-MAD, 10 runs (12 to 24 atoms): 274 to 1,537 s each on 16 vCPUs (AMD EPYC, Intel Xeon).", "a search of the faces with the learned potential PET-MAD, 5 runs (36 to 44 atoms): 150 to 357 s each on 16 vCPUs (AMD EPYC, Intel Xeon).", "a film's r²SCAN+rVV10 relaxation in VASP, with steps from PET-MAD, 5 runs (36 to 44 atoms): 400 to 932 s each on 16 vCPUs (AMD EPYC, Intel Xeon).", "relaxations with the learned potential PET-MAD, 6 runs (36 to 44 atoms): 20 to 58 s each on 8 vCPUs (AMD EPYC, Intel Xeon).", "a film's single points in VASP, in r²SCAN+rVV10, r²SCAN, PBEsol and the LDA, with Bader's charges by critic2, 2 runs (36 to 44 atoms): 456 to 690 s each on 16 vCPUs (AMD EPYC).", "a film's one-shot HSE06 single point in VASP, after one in r²SCAN+rVV10, 2 runs (36 to 44 atoms): 477 to 1,116 s each on 16 vCPUs (AMD EPYC, Intel Xeon).", "a film's HSE06 single point in VASP, after one in r²SCAN+rVV10, 2 runs (36 to 44 atoms): 2,587 to 2,887 s each on 32 vCPUs (AMD EPYC).", "a crystal's single points in VASP, in r²SCAN+rVV10, r²SCAN, PBEsol and the LDA, with Bader's charges by critic2 (12 atoms): 253 s on 8 vCPUs (AMD EPYC).", "a crystal's one-shot HSE06 single point in VASP, after one in r²SCAN+rVV10, 2 runs (12 atoms): 197 to 276 s each on 8 vCPUs (AMD EPYC).", "a crystal's HSE06 single point in VASP, after one in r²SCAN+rVV10, 2 runs (12 atoms): 1,028 to 1,148 s each on 32 vCPUs (AMD EPYC).", "a crystal's single points in VASP, in r²SCAN+rVV10, r²SCAN, PBEsol and the LDA, with Bader's charges by critic2 (12 atoms): 179 s on 16 vCPUs (AMD EPYC).", "a crystal's r²SCAN+rVV10 relaxation in VASP, with steps from PET-MAD, 2 runs (12 atoms): 330 to 446 s each on 8 vCPUs (Intel Xeon).", "a molecule's r²SCAN+rVV10 relaxation in VASP, and its single points in the other functionals, 2 runs (2 to 3 atoms): 457 to 496 s each on 16 vCPUs (AMD EPYC)."]}